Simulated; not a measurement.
{"formula": "C8H18Si2", "space_group": "P2_1/c", "property": "orbital make-up of the electronic states", "method": {"name": "r²SCAN+rVV10, with Löwdin's projections of the states", "program": "our DFT code", "known_error": "In our tests on 61 crystals, our DFT code and VASP agreed within 0.05 eV on a centre and 1 point on a share nine times in ten, but another choice of orbitals often changes a share by 10 to 60% of itself, and typically moves a centre by 0.1 eV, or by 0.3 for an early metal's d and 0.7 for a metal's p."}, "notes": ["Our DFT code projects the states on free atoms' orbitals, made orthogonal by Löwdin's method, and our own script averages over energy, so counts and shares are approximate.", "A shell's centre is the mean energy of the middle 80% of its filled states, over all its element's atoms, and its marks are the means around their 10% and 90% points. Its count includes its share of the bonds, so a formally empty shell has one too.", "Energies are from the valence-band top, and states are counted down to −12 eV, or −17 for Si 3p and C 2p. A shell may have gaps between its marks, so its centre is a mean and needn't be a level. Weight in a distant band can pull a mark far out, and the centre too.", "The shares of the highest filled and the lowest empty state are means over any states that are degenerate with them. Those within 0.3 eV can differ, since a flatter band nearby can outweigh that state.", "The rest of the states lies in shells that aren't named, such as most elements' outer s, or in no orbital, as between the atoms.", "The remaining notes are on the crystal's structure and ground state.", "In a crystal of molecules, the gap in r²SCAN+rVV10 was typically 35 to 45% narrower than by G₀W₀ in our tests."], "structure": {"cell": {"a": 5.949, "b": 10.206, "c": 9.444, "beta": 105.52}, "sites": [["Si", "4e", 0.1177, 0.1162, 0.3044], ["C", "4e", 0.0295, 0.0289, 0.4512], ["C", "4e", 0.1513, 0.6567, 0.3435], ["C", "4e", 0.2696, 0.2296, 0.8825], ["C", "4e", 0.3191, 0.0073, 0.2373], ["H", "4e", 0.1118, 0.7265, 0.4213], ["H", "4e", 0.1587, 0.1692, 0.9315], ["H", "4e", 0.2311, 0.5697, 0.4036], ["H", "4e", 0.2807, 0.7022, 0.296], ["H", "4e", 0.2349, 0.5851, 0.6952], ["H", "4e", 0.3127, 0.1719, 0.7957], ["H", "4e", 0.3763, 0.0542, 0.149], ["H", "4e", 0.4313, 0.2503, 0.4669], ["H", "4e", 0.475, 0.5148, 0.8259]], "relaxed_in": "r²SCAN+rVV10", "starting_structure": "a measured one from the Crystallography Open Database"}, "values": {"filled_shells": {"Si 3p": {"electrons_per_atom": 1.9, "centre_eV": null, "lower_mark_eV": null, "upper_mark_eV": -1.0}, "C 2p": {"electrons_per_atom": 3.5, "centre_eV": -2.78, "lower_mark_eV": -5.2, "upper_mark_eV": -0.4}, "H 1s": {"electrons_per_atom": 0.8, "centre_eV": -5.05, "lower_mark_eV": -11.2, "upper_mark_eV": -2.2}}, "shares_within_0.3_eV_of_the_valence_band_top_percent": {"C 2p": 91, "H 1s": 3, "Si 3p": 3, "the rest": 3}, "shares_within_0.3_eV_of_the_conduction_band_bottom_percent": {"C 2p": 64, "Si 3p": 13, "H 1s": 5, "the rest": 18}, "shares_of_the_highest_filled_state_percent": {"C 2p": 91, "Si 3p": 4, "H 1s": 3, "the rest": 2}, "shares_of_the_lowest_empty_state_percent": {"C 2p": 61, "Si 3p": 15, "H 1s": 5, "the rest": 19}}, "ground_state": {"method": "r²SCAN+rVV10", "program": "our DFT code", "energy_above_hull_meV_per_atom": 106, "magnetic_order": "none"}, "notes_on_the_results": {"notes": ["Part of Si 3p lies far down, among the s bands, which pull its lower mark down to −11.3 eV, and can pull its centre too, which comes out at −3.92 eV, so neither is given as a value.", "The remaining notes are on the crystal's structure and ground state.", "Its volume ends 5% smaller than in the measured structure from which it began. The calculation leaves out thermal and zero-point expansion."]}, "run_times": {"this_property": ["Our DFT code, r²SCAN+rVV10 single point with density of states (56 atoms, 45 k-points, 360-point k-mesh for the density of states): 76 s on 16 vCPUs (AMD EPYC)."]}}